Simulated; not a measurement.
{"title": "A matched pair for the selective deposition of HfO₂: HfCl₄, with MeSO₃H as the inhibitor, on Cu(111) and on HfO₂", "precursor": "HfCl₄ [hafnium tetrachloride]", "inhibitor": "MeSO₃H [methanesulfonic acid]", "co-reactant": "H₂O [water]", "series": ["Selective deposition: HfCl₄ [hafnium tetrachloride], after each inhibitor, on two surfaces. The first is bare Cu(111), and the second is amorphous HfO₂ with 6.7 OH per nm²"], "method": "Plane-wave PAW DFT, on periodic slabs. Learned potentials quenched any glass and proposed the poses and paths, and r²SCAN+rVV10 refined the lowest, so it gives the structures, bond lengths and charges. The other functionals' energies are single points on those structures, with hybrids only where the slab has a gap. A lower pose or path may exist, and only a few sorts of first reaction were searched. On a layer those were up to three sorts at what is left of the surface, and one attack on the inhibitor.", "known_errors": "Such calculations failed our test of whether they predict a measured selectivity. A kinetic rule, which we fixed beforehand, turned their energies into a call of growth on one surface, on the other, or with no selectivity. It was right for 22 of 50 published cases (44%), where always saying “no selectivity” is right for 25. Of the 25 selective cases it got 6 and had 3 backwards, and it called 9 of the other 25 selective. Where all the functionals agreed it was right for 19 of 38. On 24 further cases it got 11, as does that same guess. This tests the slabs, the energies and that rule together, and says nothing of any one energy's accuracy. The simpler comparisons of rates that are given here weren't tested themselves, and neither they nor the methods' agreement should be read as a forecast of whether or where a film grows. Each surface is one small, ideal patch, which is taken to stay as it is. A rate is that of the most reactive site that was found, however scarce, so a face with few such sites can seem as reactive as one with many. Steps, grain boundaries, dirt, later reactions, the precursor's decomposition in the gas and the growth of nuclei are left out, so a ratio of first steps' rates isn't a film's selectivity. This method's transition states missed our check against measurements: r²SCAN+rVV10 put 18 of 19, mostly of small molecules on silicon and metals, lower against the gas than experiments do, and was off by 0.38 eV on average (76% of their mean size, or 3.7 decades in a rate at 250 °C), and rev-vdW-DF2 by 0.30 eV (59%). A second check judged r²SCAN+rVV10's mean errors by pass marks that we fixed beforehand. Its measurements are mostly of small molecules, and its desorptions mostly of weakly bound ones, near 200 K. The 55 free-energy barriers to desorption from metals were 22% off, mostly too high, which passes, but is no better than guessing one value for all (rev-vdW-DF2 was 30% off, mostly too low, and misses). Without Au and Ag r²SCAN+rVV10's error is 32%, which would miss. The 31 on bare oxides and graphite were 18% off, which passes (rev-vdW-DF2 was 29% off, and misses). The 20 prefactors of desorption were 1.5 decades off, mostly too high, which only just passes, but is no better than guessing one value for all. The 16 free-energy barriers to a first reaction on metals were 26% off, mostly too low, which misses (rev-vdW-DF2 was 26% off, mostly too low, and misses). The 14 free-energy barriers to a layer's decomposition on metals were 51% off, mostly too high, which misses, and is no better than guessing one value for all (rev-vdW-DF2 was 50% off, and misses). The worst was four times too high, in a perfect layer that left its fragments no free site, and 3 more layers gave no value. The 10 chances that a precursor reacts at a collision were 4.2 decades off, too high in 8, which misses, and is no better than guessing one value for all (rev-vdW-DF2 was 4.0 decades off, too high in 8, and misses). About half of those references are our estimates from the dose that saturates a face, whereas the calculation is for its best site. The 12 chances that H₂ or CH₄ reacts at a collision with a metal were 1.6 decades off, too high in 12, which passes (rev-vdW-DF2 was 1.0 decades off, too high in 10, and passes). The 43 full layers' densities were 27% off, which misses. On metals the outcome was right for 42 of 43 molecules that react on heating, and 18 of 27 that leave whole, which misses. Another 5 of its slowest cases hadn't ended. No rate was checked for a precursor of Mo, Ru or Hf, on a native oxide, or for any precursor on a layer.", "definitions": "Energies are electronic ones, in eV, with no zero-point term. A binding energy, a top and a reaction energy count from the surface and the molecule apart, and are negative where they lie lower. A reaction's top is its highest saddle, or what stands in for one, and its products may lie higher still. Its barrier is that top above the whole molecule's bound state, as it's given. No barrier was searched between that state and the gas or a path's start, so the desorption barrier is taken as the binding's size. A reaction's values are those of the site where its path was followed, and its product may lie lower at another. A table of the fastest reaction's rates takes each method's own fastest at each temperature. But on a layer each reaction's way in from the gas was followed too, and gives the top where it's the harder step. A layer's loss counts from the intact layer, with any co-reactant apart. It's that of one of the better-held molecules, so a weaker one may go sooner, and the last ones later. A method that has no value for it is given r²SCAN+rVV10's in the fates. Those and the uptakes are a freshly dosed layer's, before any co-reactant. A star marks what is bound to the surface, and ·H a molecule or ligand that has taken up a hydrogen.", "rates": {"about": "Rates are by transition-state theory, from each named method's energies on r²SCAN+rVV10's structures, with a value for each temperature. The spread is the range of the methods' logarithms. rev-vdW-DF2 and optB88-vdW are close kin, so their agreement shows little. Gases are ideal, with their translation, rigid rotation, symmetry number and spin. Calculated vibrations are r²SCAN+rVV10's harmonic ones, of the whole molecule and of the surface's light atoms that it engages. A small imaginary one counts as real, and any under 50 cm⁻¹ is raised to that. Vibrations from the clean face are r²SCAN+rVV10's harmonic ones for the same sort of state without the inhibitor, so they leave out any entropy that crowding takes. Estimated vibrations come from a rule of ours, which turns a gas's rigid motions into soft vibrations and is fitted to calculated ones, so their prefactors are only typical ones. On 919 calculated states, most of them outside that fit, it misses the free energy's thermal part by 12% on average (about 13-fold in a rate at 280 °C), and by far more with bulky ligands, so it's shifted to match a like calculated state where there is one. Every site is taken to cover 0.2 nm², to match the calculated one, to ignore its neighbours and to trap each molecule that strikes it while it's empty. Desorption follows from that by detailed balance. “At once” marks a constant over kT/h, about 10¹³ s⁻¹, where this theory fails and no spread is given. A reaction's rate is how fast an unreacted site is converted for good, if that were its only reaction. A product can fall back until its by-product leaves, or until a further step uses it up, which is assumed to take a second. Only the time that a site spends unreacted is counted, so a rate can exceed that step's. A reaction with no barrier, whose product lies below the bound molecule, is taken straight from the gas, with no wait as that molecule, so its rate is an upper limit. A layer's group that leaves as a molecule counts as lost only once it's in the gas. An H atom that splits off an arriving molecule on a metal is assumed not to return. The rate includes the wait for a molecule, so it can't exceed the collisions, and methods that all reach that limit may still differ on the barrier. Tunnelling, other conformers and a weakly bound molecule's free gliding are left out, so the spread isn't the whole error. These are single steps on an ideal face, and not rates of growth.", "celsius": [150, 250, 350], "pressures_Pa": {"precursor": 10, "inhibitor": 100, "co-reactant": 100}}, "surfaces": {"Cu(111)": {"is": "bare Cu(111)", "work_function_eV": {"r²SCAN+rVV10": 4.93}}, "HfO₂": {"is": "amorphous HfO₂ with 6.7 OH per nm²", "note": "This is one patch of 1.2 nm² of one glass, whose sites differ from each other and from other patches'.", "slab's_band_edges_from_the_vacuum_eV": {"r²SCAN+rVV10": {"highest_filled": -5.69, "lowest_empty": -1.4}, "HSE06-D3(BJ)": {"highest_filled": -6.39, "lowest_empty": -1.07}}}}, "precursor_on_the_clean_surfaces": {"Cu(111)": {"cell": "0.88 nm², 64 atoms before the gas, 4×4 k-points and 510 eV", "whole_molecule": {"held_by": "4 bonds between its Hf and the face's Cu and 3 bonds between its Cl and the face's Cu", "shortest_distances_Å": {"its Hf to the face's Cu": 2.51, "its Cl to the face's Cu": 2.43}, "its_most_stretched_bond": "Hf–Cl, by 8%", "bader_charge_of_the_bound_molecule_e": -0.3, "binding_energy_eV": {"r²SCAN+rVV10": -1.24, "rev-vdW-DF2": -0.72, "optB88-vdW": -0.78, "spread": "0.52 eV (42%)"}, "vibrations": "calculated", "desorption": {"log10_prefactor_per_second_at_250_C": 16.5, "log10_rate_constant_per_second": {"r²SCAN+rVV10": [3.0, 5.6, 7.4], "rev-vdW-DF2": [9.2, 10.6, 11.6], "optB88-vdW": [8.5, 10.1, 11.1], "spread": [6.2, 5.0]}}}, "fastest_reaction_by_r²SCAN+rVV10_at_250_C": {"equation": "HfCl₄ → HfCl₃* + Cl*", "doubts": ["Some of these results are doubtful; see the notes after them."], "sort": "scission of its Hf–Cl bond", "lengths_at_its_top_Å": {"Hf–Cl, parting": 2.95}, "bader_charge_of_the_gas's_atoms_at_its_end_e": -0.21, "reaction_energy_eV": {"r²SCAN+rVV10": -1.19, "rev-vdW-DF2": -0.71, "optB88-vdW": -0.77, "spread": "0.48 eV (40%)"}, "vibrations": "calculated", "log10_prefactor_per_second_at_250_C": 12.8, "notes_on_the_results": {"doubts": ["By r²SCAN+rVV10 at 250 °C its product mostly falls back, so its rate rests on the assumed further step, and would be higher if that is quicker, as when its parts move apart on the metal or one of them desorbs."]}}}, "HfO₂": {"whole_molecule": {"held_by": "2 bonds between its Hf and the face's O, 1 bond between its Cl and the face's Hf and 2 hydrogen bonds between its Cl and the face's H", "shortest_distances_Å": {"its Hf to the face's O": 2.13, "its Cl to the face's Hf": 2.75, "its Cl to the face's H": 2.24}, "its_most_stretched_bond": "Hf–Cl, by 9%", "bader_charge_of_the_bound_molecule_e": -0.12, "binding_energy_eV": {"r²SCAN+rVV10": -2.85, "rev-vdW-DF2": -2.36, "optB88-vdW": -2.59, "HSE06-D3(BJ)": -3.03, "ωB97M-V": -3.01, "spread": "0.67 eV (24%)"}, "vibrations": "calculated", "desorption": {"log10_prefactor_per_second_at_250_C": 17.6, "log10_rate_constant_per_second": {"r²SCAN+rVV10": [-15.0, -8.7, -4.5], "rev-vdW-DF2": [-9.2, -0.6], "optB88-vdW": [-11.9, -6.3, -2.5], "HSE06-D3(BJ)": [-17.2, -10.5, -6.0], "ωB97M-V": [-16.9, -10.3, -5.9]}}}, "fastest_reaction_by_r²SCAN+rVV10_at_250_C": {"equation": "O–H* + HfCl₄ → O–HfCl₃* + HCl", "sort": "exchange of its Cl with the face's O–H", "lengths_at_its_top_Å": {"O–H, parting": 1.39, "H–Cl, forming": 1.43, "Hf–O, forming": 1.88}, "reaction_energy_with_the_by_product_in_the_gas_eV": {"r²SCAN+rVV10": -1.53, "rev-vdW-DF2": -1.23, "optB88-vdW": -1.38, "HSE06-D3(BJ)": -1.68, "ωB97M-V": -1.65, "spread": "0.45 eV (29%)"}, "desorption_barrier_of_the_by_product_eV": {"r²SCAN+rVV10": 0.39, "rev-vdW-DF2": 0.37, "optB88-vdW": 0.41, "HSE06-D3(BJ)": 0.42, "ωB97M-V": 0.34, "spread": "0.08 eV (21%)"}, "vibrations": "calculated", "log10_prefactor_per_second_at_250_C": 12.5}, "other_reactions": [{"equation": "HfCl₄ → HfCl₃* + Cl*", "r²SCAN+rVV10": {"reaction_energy_eV": -2.65}, "notes_on_the_results": {"doubts": ["At 250 °C its product mostly falls back."]}}]}}, "inhibitor_on_the_clean_surfaces": {"Cu(111)": {"cell": "0.88 nm², 64 atoms before the gas, 4×4 k-points and 540 eV", "whole_molecule": {"held_by": "1 bond between its O and the face's Cu", "shortest_distances_Å": {"its O to the face's Cu": 2.15}, "bader_charge_of_the_bound_molecule_e": -0.08, "binding_energy_eV": {"r²SCAN+rVV10": -0.71, "rev-vdW-DF2": -0.5, "optB88-vdW": -0.59, "spread": "0.21 eV (30%)"}, "vibrations": "calculated", "desorption": {"log10_prefactor_per_second_at_250_C": 16.6, "log10_rate_constant_per_second": {"r²SCAN+rVV10": [8.9, 10.4, 11.4], "rev-vdW-DF2": [11.4, 12.4, 13.1], "optB88-vdW": [10.4, 11.6, 12.4], "spread": [2.5, 2.0, 1.7]}}}, "fastest_reaction_by_r²SCAN+rVV10_at_250_C": {"equation": "MeSO₃H → O₃SMe* + H*, by O–H scission", "doubts": ["Some of these results are doubtful; see the notes after them."], "sort": "scission of its O–H bond", "lengths_at_its_top_Å": {"O–H, parting": 1.3}, "bader_charge_of_the_gas's_atoms_at_its_end_e": -1.02, "reaction_energy_eV": {"r²SCAN+rVV10": -1.72, "rev-vdW-DF2": -1.12, "optB88-vdW": -1.2, "spread": "0.60 eV (35%)"}, "vibrations": "calculated", "log10_prefactor_per_second_at_250_C": 12.7, "notes_on_the_results": {"doubts": ["By r²SCAN+rVV10 at 250 °C its H could return within a second, so its rate holds only if that H is carried off.", "Its reaction energy is that of a lower form of the product, to which no way was calculated."]}}, "other_reactions": [{"equation": "MeSO₃H → CH₃O₃S* + H*, by C–H scission", "doubts": ["Some of these results are doubtful; see the notes after them."], "r²SCAN+rVV10": {"reaction_energy_eV": -0.46}, "notes_on_the_results": {"doubts": ["Its reaction energy is that of a lower form of the product, to which no way was calculated."]}}]}, "HfO₂": {"whole_molecule": {"held_by": "1 hydrogen bond between its H and the face's O and 1 hydrogen bond between its O and the face's H", "shortest_distances_Å": {"its H to the face's O": 1.44, "its O to the face's H": 2.26}, "its_most_stretched_bond": "O–H, by 9%", "bader_charge_of_the_bound_molecule_e": -0.08, "binding_energy_eV": {"r²SCAN+rVV10": -1.21, "rev-vdW-DF2": -1.04, "optB88-vdW": -1.2, "HSE06-D3(BJ)": -1.32, "ωB97M-V": -1.21, "spread": "0.28 eV (23%)"}, "vibrations": "calculated", "desorption": {"log10_prefactor_per_second_at_250_C": 17.8, "log10_rate_constant_per_second": {"r²SCAN+rVV10": [6.8, 8.6], "rev-vdW-DF2": [6.1, 9.9], "optB88-vdW": [6.8, 8.6], "HSE06-D3(BJ)": [2.9, 5.8, 7.7], "ωB97M-V": [6.7, 8.5]}}}, "fastest_reaction_by_r²SCAN+rVV10_at_250_C": {"equation": "OH* + MeSO₃H → O₃SMe* + H₂O (one of its paths)", "doubts": ["Some of these results are doubtful; see the notes after them."], "sort": "condensation of its O–H with the face's O–H group", "lengths_at_its_top_Å": {"O–H, parting": 1.55, "H–O, forming": 1.02, "Hf–O, forming": 3.07}, "reaction_energy_with_the_by_product_in_the_gas_eV": {"r²SCAN+rVV10": -1.02, "rev-vdW-DF2": -0.94, "optB88-vdW": -0.99, "HSE06-D3(BJ)": -1.17, "ωB97M-V": -1.06, "spread": "0.23 eV (23%)"}, "the_same_with_the_product_settled_to_a_lower_form_which_the_rates_do_not_use_eV": {"r²SCAN+rVV10": -1.36, "rev-vdW-DF2": -1.17, "optB88-vdW": -1.28, "HSE06-D3(BJ)": -1.43, "ωB97M-V": -1.43, "spread": "0.26 eV (19%)"}, "desorption_barrier_of_the_by_product_eV": {"r²SCAN+rVV10": 1.07, "rev-vdW-DF2": 0.94, "optB88-vdW": 0.98, "HSE06-D3(BJ)": 0.89, "ωB97M-V": 1.01, "spread": "0.18 eV (17%)"}, "vibrations": "calculated and estimated", "log10_prefactor_per_second_at_250_C": 12.7, "notes_on_the_results": {"doubts": ["Another proposed path, which might be lower, came to nothing in DFT."]}}, "other_reactions": [{"equation": "MeSO₃H → O₃SMe* + H*, by O–H scission", "r²SCAN+rVV10": {"reaction_energy_eV": -2.15}, "notes_on_the_results": {"doubts": ["No barrier was found."]}}, {"equation": "OH* + MeSO₃H → O₃SMe* + H₂O (one of its paths)", "r²SCAN+rVV10": {"reaction_energy_with_the_by_product_in_the_gas_eV": -0.12, "the_same_with_the_product_settled_to_a_lower_form_which_the_rates_do_not_use_eV": -1.05}, "notes_on_the_results": {"doubts": ["No barrier was found."]}}]}}, "inhibitor_layers": {"Cu(111)": {"form": "a layer of CH₃SO₃ from MeSO₃H, held by O–Cu bonds (MeSO₃H → CH₃SO₃* + ½ H₂)", "molecules_in_the_cell": 8, "molecules_per_nm2": 5.4, "height_Å": 4.7, "bonds_to_the_face": {"O–Cu": {"for_each_molecule": 2.5, "mean_Å": 2.07}}, "share_of_the_face_hidden_from_above": 0.98, "widest_opening_from_above_Å": 0.8, "widest_opening_with_one_missing_Å": 2.4, "energy_of_adding_the_first_eV": {"r²SCAN+rVV10": -1.39, "rev-vdW-DF2": -0.95, "optB88-vdW": -1.07, "spread": "0.44 eV (32%)"}, "loss_by_heat": {"equation": "CH₃O₃S* → CH₃O₂S* + O*", "doubts": ["An acid's layer on a metal may also decompose by C–H scission, which wasn't searched, and so may go far sooner than this.", "Some of these results are doubtful; see the notes after them."], "reaction_energy_eV": {"r²SCAN+rVV10": 0.86, "rev-vdW-DF2": 0.8, "optB88-vdW": 0.75, "spread": "0.11 eV (13%)"}, "vibrations": "calculated and estimated", "log10_rate_of_crossing_its_top_per_molecule_per_second": {"r²SCAN+rVV10": [-7.8, -3.8, -1.0], "rev-vdW-DF2": [-4.9, -1.4, 1.0], "optB88-vdW": [-4.7, -1.2, 1.1], "spread": [3.1, 2.6, 2.1]}, "notes_on_the_results": {"doubts": ["By r²SCAN+rVV10 at 250 °C its product mostly falls back, so its rate of crossing is an upper limit on its decomposing by this path.", "In CH₃O₃S* → CH₃O₂S* + O* nothing was followed to the gas. Its products lie where the path ended, which may be far above their lowest places. So the molecule may decompose nearly as fast as it crosses that top."]}}, "loss_by_H₂O": {"equation": "CH₃O₃S* + H₂O → MeSO₃H + OH*", "doubts": ["Some of these results are doubtful; see the notes after them."], "vibrations": "calculated", "notes_on_the_results": {"doubts": ["This is of H₂O's binding. The face has rearranged under the bound molecule, in that 1 of its Cu–O bonds parted. The binding includes that, and no barrier to it was searched for.", "The layer is crowded, in that its weakest molecule gains 0.5 eV less than a lone one in r²SCAN+rVV10. Any one molecule's loss can relieve that, so a fast loss may only thin the layer."]}}}, "HfO₂": {"form": "a layer of CH₃SO₃ from MeSO₃H, held by O–Hf bonds, in place of some of the face's OH (MeSO₃H + OH* → CH₃SO₃* + H₂O)", "molecules_in_the_cell": 5, "height_Å": 2.7, "bonds_to_the_face": {"O–Hf": {"for_each_molecule": 2.4, "mean_Å": 2.3}, "S–Hf": {"for_each_molecule": 0.2, "mean_Å": 3.12}}, "hydrogen_bonds": {"the face's O–H to its O": {"for_each_molecule": 0.2, "mean_Å": 1.81}}, "share_of_the_face_hidden_from_above": 0.82, "widest_opening_from_above_Å": 2.7, "widest_opening_with_one_missing_Å": 3.2, "face's_protons_left_in_the_cell": {"O–H": 3}, "energy_of_adding_the_first_eV": {"r²SCAN+rVV10": -1.36, "rev-vdW-DF2": -1.18, "optB88-vdW": -1.28, "HSE06-D3(BJ)": -1.43, "ωB97M-V": -1.42, "spread": "0.25 eV (18%)"}, "loss_by_heat": {"equation": "CH₃O₃S* + H* → MeSO₃H", "doubts": ["Some of these results are doubtful; see the notes after them."], "reaction_energy_with_the_by_product_in_the_gas_eV": {"r²SCAN+rVV10": 2.39, "rev-vdW-DF2": 2.01, "optB88-vdW": 2.21, "HSE06-D3(BJ)": 2.38, "ωB97M-V": 2.52, "spread": "0.51 eV (21%)"}, "vibrations": "calculated", "log10_rate_per_molecule_per_second": {"r²SCAN+rVV10": [-8.7, 0.1], "rev-vdW-DF2": [0.2, 3.1], "optB88-vdW": [-6.6, -1.7, 1.5], "HSE06-D3(BJ)": [-8.6, -3.4, 0.1], "ωB97M-V": [-10.2, -4.7, -1.0]}, "notes_on_the_results": {"doubts": ["Its saddle is that of one stage of the reaction, and wasn't joined to the reactants and the product, so a higher one may lie on the way.", "The layer is crowded, in that its weakest molecule gains 0.9 eV less than a lone one in r²SCAN+rVV10. Any one molecule's loss can relieve that, so a fast loss may only thin the layer."]}}, "loss_by_H₂O": {"equation": "CH₃O₃S* + H₂O → MeSO₃H + OH*", "doubts": ["Some of these results are doubtful; see the notes after them."], "vibrations": "calculated", "notes_on_the_results": {"doubts": ["Its saddle is that of one stage of the reaction, and wasn't joined to the reactants and the product, so a higher one may lie on the way.", "The layer is crowded, in that its weakest molecule gains 0.9 eV less than a lone one in r²SCAN+rVV10. Any one molecule's loss can relieve that, so a fast loss may only thin the layer."]}}}}, "precursor_on_a_layer_with_one_molecule_missing": {"Cu(111)": {"cell": "1.48 nm², with 164 atoms in the slab and its layer, 2×2 k-points and a cutoff of 540 eV", "doubts": ["Some of these results are doubtful; see the notes after them."], "whole_molecule": {"held_by": "bonding of its Hf to an inhibitor's O and bonding of its Cl to the face's Cu", "shortest_distances_Å": {"its Cl to the face's Cu": 2.43, "its Hf to an inhibitor's O": 2.1}, "height_of_its_Hf_above_the_undisturbed_layer's_highest_heavy_atom_Å": 0.2, "bader_charge_of_the_bound_molecule_e": 0.02, "binding_energy_eV": {"r²SCAN+rVV10": -2.21, "rev-vdW-DF2": -1.85, "optB88-vdW": -2.13, "spread": "0.36 eV (16%)"}, "vibrations": "estimated", "desorption": {"log10_prefactor_per_second_at_250_C": 16.8, "log10_rate_constant_per_second": {"r²SCAN+rVV10": [-8.8, -0.6], "rev-vdW-DF2": [-4.5, -0.4, 2.4], "optB88-vdW": [-7.7, -3.0, 0.1]}}}, "reactions": "No further reaction was searched, since in the learned potential the precursor reacts freely with the face itself. The products of scission of its Hf–Cl bond didn't keep their bonds as DFT relaxed them.", "notes_on_the_results": {"doubts": ["The search met a form of the layer that lies 0.38 eV below the one that it was given, and its energies count from that.", "The search moved inhibitors by up to 2.4 Å across the face, and the energies include that. No barrier to those moves was calculated, so the layer may block more than this shows."]}}, "HfO₂": {"note": "These take the layer as given, though r²SCAN+rVV10 doesn't show it to stay at 350 °C.", "doubts": ["Some of these results are doubtful; see the notes after them."], "whole_molecule": {"held_by": "bonding of its Hf to an inhibitor's O, bonding of its Hf to the face's O and hydrogen bonding of its Cl to the face's H", "shortest_distances_Å": {"its Cl to the face's H": 2.14, "its Hf to the face's O": 2.34, "its Hf to an inhibitor's O": 2.26}, "height_of_its_Hf_above_the_undisturbed_layer's_highest_heavy_atom_Å": -0.5, "bader_charge_of_the_bound_molecule_e": -0.07, "binding_energy_eV": {"r²SCAN+rVV10": -1.25, "rev-vdW-DF2": -0.95, "optB88-vdW": -1.21, "HSE06-D3(BJ)": -1.33, "ωB97M-V": -1.39, "spread": "0.44 eV (35%)"}, "vibrations": "estimated", "desorption": {"log10_prefactor_per_second_at_250_C": 17.6, "log10_rate_constant_per_second": {"r²SCAN+rVV10": [3.1, 5.9, 7.7], "rev-vdW-DF2": [6.7, 8.8, 10.2], "optB88-vdW": [6.2, 8.0], "HSE06-D3(BJ)": [2.1, 5.1, 7.1], "ωB97M-V": [1.4, 4.5, 6.6]}}}, "fastest_reaction_by_r²SCAN+rVV10_at_250_C": {"equation": "O–H* + HfCl₄ → O–HfCl₃* + HCl", "doubts": ["Some of these results are doubtful; see the notes after them."], "sort": "exchange of its Cl with the face's O–H", "lengths_at_its_top_Å": {"O–H, parting": 1.93, "H–Cl, forming": 1.31, "Hf–O, forming": 2.03}, "reaction_energy_with_the_by_product_in_the_gas_eV": {"r²SCAN+rVV10": -0.5, "rev-vdW-DF2": -0.34, "optB88-vdW": -0.54, "HSE06-D3(BJ)": -0.63, "ωB97M-V": -0.64, "spread": "0.30 eV (60%)"}, "vibrations": "calculated and from the clean face and estimated", "log10_prefactor_per_second_at_250_C": 13.1, "notes_on_the_results": {"doubts": ["In DFT its products didn't keep the equation's bonds while they lay together on the surface, so only their energy apart is given.", "The search met a form of the layer that lies 0.36 eV below the one that it was given, and its energies count from that.", "Other bonds changed too, or an inhibitor was pushed up, and the energies include that."]}}, "other_reactions": [{"equation": "HfCl₄ → HfCl₃* + Cl*", "doubts": ["Some of these results are doubtful; see the notes after them."], "r²SCAN+rVV10": {"reaction_energy_eV": -0.58}, "notes_on_the_results": {"doubts": ["At 250 °C its product mostly falls back.", "The search met a form of the layer that lies 0.36 eV below the one that it was given, and its energies count from that.", "Other bonds changed too, or an inhibitor was pushed up, and the energies include that."]}}, {"equation": "[CH₃O₃S]* + HfCl₄ → Cl* + [CH₃O₃S]HfCl₃*, where the inhibitor's group is in square brackets", "doubts": ["Some of these results are doubtful; see the notes after them."], "r²SCAN+rVV10": {"reaction_energy_eV": -0.86}, "notes_on_the_results": {"doubts": ["At 250 °C its product mostly falls back.", "The search met a form of the layer that lies 0.36 eV below the one that it was given, and its energies count from that.", "Other bonds changed too, or an inhibitor was pushed up, and the energies include that."]}}], "notes_on_the_results": {"doubts": ["The search met a form of the layer that lies 0.36 eV below the one that it was given, and its energies count from that.", "Other bonds changed too, or an inhibitor was pushed up, and the energies include that."]}}}, "comparison": {"about": "These are calculated steps on ideal slabs, and no forecast of whether or where a film grows, even where the methods agree. A rule that we built on such steps called 22 of 50 published cases of selective deposition rightly (44%), where always saying “no selectivity” gets 25. What follows comes from the same states as the rates above. The precursor's uptake is how often an empty site gains it for at least a second. Where the bound molecule stays that long, every collision is assumed to count, less any that a calculated saddle before that state turns back. Otherwise it's the collisions times the chance of its likeliest reaction that leaves its central atom there. It has a range where a product can fall back or carry that atom off, or where the whole molecule, if it ignored its neighbours, would fill most sites but leaves within a second, as the further step that uses that state up takes a second or no time. Where r²SCAN+rVV10 has a by-product leave within that second, its calculated exit is the further step, and gives no range. By our own criterion the inhibitor stays where a lone molecule takes the layer's form within 100 s at 100 Pa, and then can't return to the gas within a second. A form that loses an H to a metal, or an acidic one to a bare metallic nitride's N or a metal's adsorbed O (whose hop to the metal is assumed), stays instead unless it's over 0.2 eV uphill in free energy, with that H adsorbed or gone as H₂ at 0.1 Pa, and always where we lack the H's energy. The layer is then taken to be complete, unless heat removes one of its molecules, or takes one over the top of a scission on a metal (other than a β hydrogen's), within a second, which may only thin it, and the precursor then has no rate. Nor has it where a form that wouldn't last crosses such a top, or loses one of two fragments other than H, sooner than it returns to the gas. Otherwise, where no form stays the surface is taken to be clean, though a few molecules may still break there, and where only another form does, whose layer wasn't calculated, the precursor has no rate. A layer is full by our own cut-off on what a further molecule gains, and a missing molecule's site is as it was before the inhibitor came. Further bonds, cross-links and reactions of a molecule's leftover ligands are left out, and only a few sorts of loss were searched. A form that has given off a by-product is assumed not to return, though on a hydroxylated oxide it might, by taking a neighbouring OH's proton.", "the_inhibitor's_fate": {"Cu(111)": {"note": "These leave out a possible way of decomposing, which wasn't searched.", "r²SCAN+rVV10": ["stays", "stays", "stays"], "rev-vdW-DF2": ["stays but may not fill its layer", "stays but may not fill its layer", "thins or decomposes"], "optB88-vdW": ["stays", "stays", "thins or decomposes"]}, "HfO₂": {"r²SCAN+rVV10": ["stays", "stays", "thins or decomposes"], "rev-vdW-DF2": ["stays", "thins or decomposes", "thins or decomposes"], "optB88-vdW": ["stays", "stays", "thins or decomposes"], "HSE06-D3(BJ)": ["stays", "stays", "thins or decomposes"], "ωB97M-V": ["stays", "stays", "stays"]}}, "log10_of_the_precursor's_uptake_on_Cu(111)_over_that_on_HfO₂": {"without the inhibitor": {"r²SCAN+rVV10": ["-3.0 to 0.0", "-5.5 to 0.0", "-7.2 to 0.0"], "rev-vdW-DF2": ["-8.8 to 0.0", "-10.2 to 0.0", "-11.1 to -0.1"], "optB88-vdW": ["-8.1 to 0.0", "-9.6 to 0.0", "-10.6 to 0.0"], "spread": [5.8, 4.7]}}, "at_250_C": {"the inhibitor": "By r²SCAN+rVV10, on Cu(111) the inhibitor stays, and on HfO₂ it stays. On Cu(111) the layer's form lasts only if the H that it loses is carried off. On Cu(111) H₂O removes a better-held molecule of the layer in about 10^1 s (CH₃O₃S* + H₂O → MeSO₃H + OH*, +0.8 eV), which may only thin it, as it's crowded. What that leaves can differ from the calculated gap. On Cu(111) the layer may decompose far sooner than calculated, by a scission that wasn't searched. By rev-vdW-DF2, on HfO₂ it thins or decomposes. The film's own surface is like HfO₂, so in this model further doses of the inhibitor would fare on the film as they do there.", "without the inhibitor": "By r²SCAN+rVV10, on Cu(111) the precursor is taken up by reacting (HfCl₄ → HfCl₃* + Cl*), at about 10^-1 s⁻¹, or at about 10^4 s⁻¹ if that product, which can fall back, is used up at once. On HfO₂ the precursor binds by 2.8 eV and stays, and is assumed to be taken up at every collision, which is an upper limit, as any barrier on its way in is left out. Its calculated uptake is left undecided between the two by all 3 methods."}}, "run_times": {"about": "Measured hours of all the calculations that this pair draws on, most of which other records share. A card is a GPU.", "programs": ["dft", "dft", "PET-MAD-S 1.6.0", "dft-python", "simple-dftd3 1.7"], "r²SCAN+rVV10": {"core_hours": 1520.36}, "rev-vdW-DF2": {"core_hours": 219.34}, "optB88-vdW": {"core_hours": 210.88}, "HSE06-D3(BJ)": {"core_hours": 14.22, "card_hours": 0.3}, "ωB97M-V": {"core_hours": 41.0, "card_hours": 0.7}, "searches, and other runs": {"core_hours": 909.16, "card_hours": 0.38}}}